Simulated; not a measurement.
{"formula": "Cs2YNpSe4", "space_group": "P2/m", "property": "band gap", "method": {"name": "HSE06, without phonons or spin–orbit coupling", "program": "dft", "known_error": "We have no test on such magnets, and in our tests on four magnetic dioxides of actinides HSE06 missed the measured gap by 0.3 eV on average."}, "notes": ["Whether the gap is direct is judged in the zone of the magnetic cell, which is twice as large as the crystal's primitive cell and folds its bands.", "HSE06 with spin–orbit coupling isn't set up here for magnets.", "Spin–orbit coupling, which is left out, splits a partly filled f shell, and may change this gap markedly.", "The remaining notes are on the crystal's structure and ground state.", "A partly filled 5f shell has several states in r²SCAN, and a calculation can end in one that is up to 0.1 eV per atom above the lowest, with another gap and another ranking of the magnetic orders.", "The ground state's moments on neptunium are the spins alone, without the orbital moments that spin–orbit coupling brings. The real moments on neptunium, and their order, may be quite different, or they may vanish.", "r²SCAN puts the filled 5f levels of neptunium too high and the empty ones too low, so the real gap may be much wider than r²SCAN's.", "r²SCAN+rVV10 can choose the wrong magnetic order, or give one to a crystal that really has none."], "caution": "Some of these results are doubtful; see the notes after them.", "structure": {"cell": {"a": 7.414, "b": 4.278, "c": 8.682, "beta": 106.55}, "sites": [["Cs", "1a", 0, 0, 0], ["Cs", "1e", 0.5, 0.5, 0], ["Y", "1f", 0, 0.5, 0.5], ["Np", "1g", 0.5, 0, 0.5], ["Se", "2m", 0.2235, 0, 0.6879], ["Se", "2n", 0.2643, 0.5, 0.3104]], "relaxed_in": "r²SCAN+rVV10", "starting_structure": "a calculated one from the Alexandria database"}, "values": {"band_gap_eV": 1.6, "gap_type": "direct", "least_direct_gap_eV": 1.6, "band_gap_with_spin_orbit_eV": null}, "ground_state": {"method": "r²SCAN+rVV10", "program": "dft", "energy_above_hull_meV_per_atom": 3, "band_gap_eV": 0.71, "magnetic_order": "antiferromagnetic"}, "notes_on_the_results": {"notes": ["HSE06's state is the lower of two that were found with the d or f orbitals filled differently, by 5 meV per atom."]}, "run_times": {"this_property": ["HSE06 single point with band energies (16 atoms, 18 k-points, bands at 7 k-points, spin-polarised): 40 min on 16 vCPUs (Intel Xeon).", "HSE06 single point with band energies (16 atoms, 18 k-points, bands at 7 k-points, spin-polarised): 13 min on 32 vCPUs (Intel Xeon).", "PBEsol+U single point, 2 runs (16 atoms, 6 k-points, spin-polarised): 38 s to 7.6 min each on 4 vCPUs (Intel Xeon).", "PBEsol+U search for the lowest filling of the orbitals (16 atoms, 6 k-points, spin-polarised, light settings): 4.9 min on 4 vCPUs (Intel Xeon).", "Together these used 19 vCPU-hours."]}}